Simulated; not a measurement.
{"formula": "La8RhSb2", "space_group": "C2/m", "property": "magnetic ground state among collinear orders", "method": {"name": "r²SCAN", "program": "dft", "known_error": "On metals with no moment on V to Ni or in an f shell in our tests, it told rightly whether a magnet has a net moment or is an antiferromagnet in 4 of 7, gave moments to 7 of 18 that have no magnetic order, and made weak magnets' moments several times too large. Its competing phases and elements may have used any of our builds. Put on one zero, their energies agreed within 0.13 meV per atom in nine of ten, but about one magnetic run in fifty ended in another state."}, "notes": ["The moments are spins alone, and a site's is that within a sphere whose radius is about 0.4 of its atom's shortest bond.", "A label such as La1 counts that element's sites, in the structure's order.", "The values with spin–orbit coupling rest on a further run, with no atom moved and the spins started along c. All the others leave it out.", "r²SCAN can give a metal moments that are too large, or that the real one lacks, and can choose the wrong order."], "caution": "Some of these results are doubtful; see the notes after them.", "structure": {"cell": {"a": 19.168, "b": 4.447, "c": 8.904, "beta": 97.43}, "sites": [["La", "4i", 0.0891, 0, 0.5144], ["La", "4i", 0.1531, 0, 0.0152], ["La", "4i", 0.2906, 0, 0.64], ["La", "4i", 0.5014, 0, 0.2058], ["Rh", "2a", 0, 0, 0], ["Sb", "4i", 0.3196, 0, 0.2524]], "relaxed_in": "r²SCAN", "starting_structure": "a calculated one from the Alexandria database"}, "values": {"magnetic_order": "antiferromagnetic", "kind_of_order_is_decided_in_this_method": false, "net_moment_μB_per_formula_unit": 0.0, "site_moments_μB": {"La1": [0.17, -0.17], "La2": [0.1, -0.1], "La3": [0.25, -0.25], "La4": [0.05, -0.05], "Rh": [0.09, -0.09]}, "with_spin_orbit": {"sizes_of_spin_moments_μB": {"La": {"from": 0.05, "to": 0.25}}}, "without_it_on_the_same_k_points": {"sizes_of_spin_moments_μB": {"La": {"from": 0.05, "to": 0.25}}}, "list_of_orders": [{"order": "spins opposed in all of the La1–La1 pairs at 3.47 Å, none of the La1–La3 pairs at 3.54 Å, all of the La3–La3 pairs at 3.56 Å, none of the La2–La2 pairs at 4.34 Å, none of the La2–La3 pairs at 4.44 Å, all of the La1–La2 pairs at 4.50 Å and none of the La2–La2 pairs at 5.96 Å (0.2 μB on only 1/3 of the La)", "energy_meV_per_magnetic_atom": -1.4}, {"order": "spins opposed in none of the La3–La3 pairs at 3.56 Å, all of the La2–La2 pairs at 4.34 Å, all of the La2–La3 pairs at 4.44 Å and none of the La2–La2 pairs at 5.96 Å (0.2 μB on only 1/3 of the La)", "energy_meV_per_magnetic_atom": -0.4}, {"order": "spins opposed in none of the La1–La1 pairs at 3.47 Å, all of the La1–La3 pairs at 3.54 Å, none of the La3–La3 pairs at 3.56 Å, none of the La2–La2 pairs at 4.34 Å, none of the La2–La3 pairs at 4.44 Å, all of the La1–La2 pairs at 4.50 Å and none of the La2–La2 pairs at 5.96 Å", "energy_meV_per_magnetic_atom": 0}]}, "ground_state": {"method": "r²SCAN", "program": "dft", "energy_above_hull_meV_per_atom": 81}, "notes_on_the_results": {"notes": ["By their coarse meshes of k-points, the list's energies can be several meV off.", "The magnetic order is undecided, since the lowest states are too close to rank with confidence. One of them has a net moment of 1.9 μB per formula unit, and the values are for another. Spins are opposed in all of the La1–La1 pairs at 3.39 Å and in all of the La3–La3 pairs at 3.55 Å.", "This is the lowest state found from 46 collinear starts. The list's distances and energies, per magnetic atom, are from rougher runs with fewer k-points, on the structure relaxed from parallel spins. The order that ends lowest has all of La1–La1 at 3.47 Å, none of La1–La3 at 3.54 Å and all of La3–La3 at 3.56 Å opposed. With the two compared states relaxed and with the full k-points, this state lies 13.4 meV per magnetic atom below the state that parallel spins led to. Some spins of a parallel start turned over by themselves, so there is no relaxed parallel state to compare with. One of the rougher runs did end with its spins parallel (0.2 μB on only 1/3 of the La), at +1.7 on the list's scale. The list leaves out further states, from +1.7 up. The atoms that count as magnetic here are half of the La.", "This order ends lower than any in the list, after a relaxation that strains the crystal by up to 2.1% and shifts atoms by up to 0.12 Å."]}}